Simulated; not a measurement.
{"material": "amorphous B₀.₈Zn₀.₂O₁.₄ on GaN", "family": "amorphous insulators on GaN and silicon carbide", "design": {"channel": "GaN", "host": "B", "guest": "Zn", "share": 0.2, "nitrogen": 0}, "what": "one periodic stack of amorphous B₀.₈Zn₀.₂O₁.₄ and GaN(0001), with two interfaces", "formula": "Ga120Zn12B48H18N120O93", "method": "Quenched from the melt with the learned potential PET-MAD, and partly relaxed in r²SCAN with the channel's inner planes held. The barriers use this stack's line-up, HSE06 edges for the channel, and dielectric-dependent PBE0 edges for the vibrating glass. The channel is two mirrored halves, whose backs are capped with hydrogen and face each other across a gap.", "check_against_measurements": {"summary": "Barriers for holes were compared with 18 photoemission values from three groups, mostly of simple oxides on GaN. A change of insulator within one group's values was 0.63 eV off, against 1.03 eV for predicting no change, but among the metal oxides alone it was hardly better than predicting no change. Barriers for electrons failed the same check (1.6 eV off, no better than no change), and oxynitrides, the interface's own dipole and the other properties are unchecked.", "properties": {"barrier for holes": {"bar": "missed, with an error in a change of 0.63 eV, where 0.5 was allowed and predicting no change gives 1.03", "least_change_taken_as_resolved": "0.65 eV"}}, "failed": {"barrier for electrons": "an error in a change of 1.63 eV, against a bar of 0.50 and 1.60 for predicting no change"}}, "known_limit": "Against 12 measured cases on GaN and SiC, ten of this method's conduction edges were within about 0.8 eV, as often high as low. MgO's was about 3 eV too low, and that of an oxide of Al and Ti 1.5 eV too high. So a change in the barrier for electrons between insulators was no better than predicting none.", "caveats": ["By our own rule, a cell is partly crystallised if its cations' strongest Bragg peak is over half a perfect crystal's. Glassy ones have 0.15 to 0.4 of it, and some lie between.", "The hybrid's gaps of these glasses can miss those of real films by about 2 eV either way. Silica's is 9.9 eV against a measured 8.9 (Afanas'ev and Stesmans, 2000), and MgO's barriers on GaN are 2.3 eV for holes and 0.1 for electrons, against a measured 1.2 and 2.8 (Supardan and colleagues, 2019)."], "quench_ps": 14.1, "partly_crystallised": false, "strongest_bragg_peak_of_the_cations": 0.117, "barriers_ev": {"electrons": 3.096, "holes": 2.204}, "r2scan_gap_at_one_k_point_ev": 2.076, "largest_force_left_ev_angstrom": 0.128, "structure_from_learned_potential": {"lattice_angstrom": [[9.567, 5.524, 0.0], [-9.567, 5.524, 0.0], [0.0, 0.0, 50.107]], "sites_fractional": [["Ga", 0.9911, 0.4958, 0.5609], ["Ga", 0.1691, 0.8353, 0.5602], ["Ga", 0.0, 0.9967, 0.5577], ["Ga", 0.1684, 0.3357, 0.5582], ["Ga", 0.3323, 0.6667, 0.5533], ["Ga", 0.3349, 0.169, 0.5596], ["Ga", 0.4967, 0.4975, 0.5605], ["Ga", 0.668, 0.8376, 0.5601], ["Ga", 0.4933, 0.9974, 0.5604], ["Ga", 0.6639, 0.3387, 0.5578], ["Ga", 0.8353, 0.6726, 0.5619], ["Ga", 0.8334, 0.1629, 0.5602], ["N", 0.1617, 0.6623, 0.5479], ["N", 0.3319, 0.0021, 0.5461], ["N", 0.166, 0.1672, 0.547], ["N", 0.3312, 0.5006, 0.5453], ["N", 0.4991, 0.834, 0.5466], ["N", 0.4951, 0.3349, 0.5453], ["N", 0.6647, 0.6674, 0.5489], ["N", 0.8344, 0.9994, 0.5458], ["N", 0.6657, 0.1664, 0.5489], ["N", 0.8334, 0.5067, 0.5467], ["N", 0.0028, 0.8318, 0.5465], ["N", 0.9981, 0.3324, 0.5479], ["Ga", 0.1641, 0.666, 0.5079], ["Ga", 0.333, 0.0006, 0.508], ["Ga", 0.1671, 0.1663, 0.508], ["Ga", 0.3335, 0.4988, 0.5068], ["Ga", 0.5017, 0.8351, 0.5074], ["Ga", 0.4987, 0.3334, 0.5075], ["Ga", 0.6668, 0.6665, 0.5091], ["Ga", 0.8336, 0.0, 0.5076], ["Ga", 0.6665, 0.1665, 0.5088], ["Ga", 0.8336, 0.5019, 0.5082], ["Ga", 0.0001, 0.8325, 0.508], ["Ga", 0.9995, 0.3332, 0.5085], ["N", 0.0, 0.5, 0.4953], ["N", 0.1667, 0.8333, 0.4953], ["N", 0.0, 0.0, 0.4953], ["N", 0.1667, 0.3333, 0.4953], ["N", 0.3333, 0.6667, 0.4953], ["N", 0.3333, 0.1667, 0.4953], ["N", 0.5, 0.5, 0.4953], ["N", 0.6667, 0.8333, 0.4953], ["N", 0.5, 0.0, 0.4953], ["N", 0.6667, 0.3333, 0.4953], ["N", 0.8333, 0.6667, 0.4953], ["N", 0.8333, 0.1667, 0.4953], ["Ga", 0.0, 0.5, 0.4563], ["Ga", 0.1667, 0.8333, 0.4563], ["Ga", 0.0, 0.0, 0.4563], ["Ga", 0.1667, 0.3333, 0.4563], ["Ga", 0.3333, 0.6667, 0.4563], ["Ga", 0.3333, 0.1667, 0.4563], ["Ga", 0.5, 0.5, 0.4563], ["Ga", 0.6667, 0.8333, 0.4563], ["Ga", 0.5, 0.0, 0.4563], ["Ga", 0.6667, 0.3333, 0.4563], ["Ga", 0.8333, 0.6667, 0.4563], ["Ga", 0.8333, 0.1667, 0.4563], ["N", 0.1667, 0.6667, 0.4435], ["N", 0.3333, 1.0, 0.4435], ["N", 0.1667, 0.1667, 0.4435], ["N", 0.3333, 0.5, 0.4435], ["N", 0.5, 0.8333, 0.4435], ["N", 0.5, 0.3333, 0.4435], ["N", 0.6667, 0.6667, 0.4435], ["N", 0.8333, 1.0, 0.4435], ["N", 0.6667, 0.1667, 0.4435], ["N", 0.8333, 0.5, 0.4435], ["N", 0.0, 0.8333, 0.4435], ["N", 1.0, 0.3333, 0.4435], ["Ga", 0.1667, 0.6667, 0.4045], ["Ga", 0.3333, 1.0, 0.4045], ["Ga", 0.1667, 0.1667, 0.4045], ["Ga", 0.3333, 0.5, 0.4045], ["Ga", 0.5, 0.8333, 0.4045], ["Ga", 0.5, 0.3333, 0.4045], ["Ga", 0.6667, 0.6667, 0.4045], ["Ga", 0.8333, 1.0, 0.4045], ["Ga", 0.6667, 0.1667, 0.4045], ["Ga", 0.8333, 0.5, 0.4045], ["Ga", 0.0, 0.8333, 0.4045], ["Ga", 1.0, 0.3333, 0.4045], ["N", 0.0, 0.5, 0.3917], ["N", 0.1667, 0.8333, 0.3917], ["N", 0.0, 0.0, 0.3917], ["N", 0.1667, 0.3333, 0.3917], ["N", 0.3333, 0.6667, 0.3917], ["N", 0.3333, 0.1667, 0.3917], ["N", 0.5, 0.5, 0.3917], ["N", 0.6667, 0.8333, 0.3917], ["N", 0.5, 0.0, 0.3917], ["N", 0.6667, 0.3333, 0.3917], ["N", 0.8333, 0.6667, 0.3917], ["N", 0.8333, 0.1667, 0.3917], ["Ga", 0.0, 0.5, 0.3526], ["Ga", 0.1667, 0.8333, 0.3526], ["Ga", 0.0, 0.0, 0.3526], ["Ga", 0.1667, 0.3333, 0.3526], ["Ga", 0.3333, 0.6667, 0.3526], ["Ga", 0.3333, 0.1667, 0.3526], ["Ga", 0.5, 0.5, 0.3526], ["Ga", 0.6667, 0.8333, 0.3526], ["Ga", 0.5, 0.0, 0.3526], ["Ga", 0.6667, 0.3333, 0.3526], ["Ga", 0.8333, 0.6667, 0.3526], ["Ga", 0.8333, 0.1667, 0.3526], ["N", 0.1667, 0.6667, 0.3398], ["N", 0.3333, 1.0, 0.3398], ["N", 0.1667, 0.1667, 0.3398], ["N", 0.3333, 0.5, 0.3398], ["N", 0.5, 0.8333, 0.3398], ["N", 0.5, 0.3333, 0.3398], ["N", 0.6667, 0.6667, 0.3398], ["N", 0.8333, 1.0, 0.3398], ["N", 0.6667, 0.1667, 0.3398], ["N", 0.8333, 0.5, 0.3398], ["N", 0.0, 0.8333, 0.3398], ["N", 1.0, 0.3333, 0.3398], ["H", 0.3333, 1.0, 0.3195], ["H", 0.1667, 0.1667, 0.3195], ["H", 0.3333, 0.5, 0.3195], ["H", 0.5, 0.8333, 0.3195], ["H", 0.6667, 0.6667, 0.3195], ["H", 0.6667, 0.1667, 0.3195], ["H", 0.8333, 0.5, 0.3195], ["H", 0.0, 0.8333, 0.3195], ["H", 1.0, 0.3333, 0.3195], ["Ga", 0.0022, 0.4983, 0.0013], ["Ga", 0.1673, 0.8298, 0.9993], ["Ga", 0.9971, 0.9967, 0.9993], ["Ga", 0.1713, 0.332, 0.0003], ["Ga", 0.3315, 0.6726, 0.9994], ["Ga", 0.3355, 0.167, 0.002], ["Ga", 0.5039, 0.5047, 0.006], ["Ga", 0.6645, 0.8309, 0.0016], ["Ga", 0.5102, 0.9978, 0.9983], ["Ga", 0.6627, 0.3304, 0.9974], ["Ga", 0.8297, 0.6584, 0.9968], ["Ga", 0.8374, 0.1739, 0.9993], ["N", 0.1646, 0.6651, 0.014], ["N", 0.3406, 0.0008, 0.0111], ["N", 0.1661, 0.1617, 0.0132], ["N", 0.3353, 0.5046, 0.012], ["N", 0.4989, 0.8323, 0.014], ["N", 0.5019, 0.3361, 0.0133], ["N", 0.6712, 0.6685, 0.0138], ["N", 0.8324, 0.0031, 0.012], ["N", 0.6685, 0.1684, 0.0121], ["N", 0.8304, 0.4928, 0.012], ["N", 0.9971, 0.8281, 0.011], ["N", 0.0061, 0.3316, 0.0133], ["Ga", 0.1663, 0.6665, 0.0521], ["Ga", 0.3348, 0.9991, 0.0511], ["Ga", 0.1658, 0.1654, 0.0519], ["Ga", 0.3322, 0.5012, 0.0521], ["Ga", 0.4995, 0.8336, 0.052], ["Ga", 0.5013, 0.3328, 0.0525], ["Ga", 0.6694, 0.6685, 0.0526], ["Ga", 0.8336, 0.0014, 0.0513], ["Ga", 0.6669, 0.1668, 0.0511], ["Ga", 0.8324, 0.4989, 0.051], ["Ga", 0.9993, 0.832, 0.0507], ["Ga", 0.0003, 0.3328, 0.0519], ["N", 0.0, 0.5, 0.0646], ["N", 0.1667, 0.8333, 0.0646], ["N", 0.0, 0.0, 0.0646], ["N", 0.1667, 0.3333, 0.0646], ["N", 0.3333, 0.6667, 0.0646], ["N", 0.3333, 0.1667, 0.0646], ["N", 0.5, 0.5, 0.0646], ["N", 0.6667, 0.8333, 0.0646], ["N", 0.5, 0.0, 0.0646], ["N", 0.6667, 0.3333, 0.0646], ["N", 0.8333, 0.6667, 0.0646], ["N", 0.8333, 0.1667, 0.0646], ["Ga", 0.0, 0.5, 0.1037], ["Ga", 0.1667, 0.8333, 0.1037], ["Ga", 0.0, 0.0, 0.1037], ["Ga", 0.1667, 0.3333, 0.1037], ["Ga", 0.3333, 0.6667, 0.1037], ["Ga", 0.3333, 0.1667, 0.1037], ["Ga", 0.5, 0.5, 0.1037], ["Ga", 0.6667, 0.8333, 0.1037], ["Ga", 0.5, 0.0, 0.1037], ["Ga", 0.6667, 0.3333, 0.1037], ["Ga", 0.8333, 0.6667, 0.1037], ["Ga", 0.8333, 0.1667, 0.1037], ["N", 0.1667, 0.6667, 0.1164], ["N", 0.3333, 1.0, 0.1164], ["N", 0.1667, 0.1667, 0.1164], ["N", 0.3333, 0.5, 0.1164], ["N", 0.5, 0.8333, 0.1164], ["N", 0.5, 0.3333, 0.1164], ["N", 0.6667, 0.6667, 0.1164], ["N", 0.8333, 1.0, 0.1164], ["N", 0.6667, 0.1667, 0.1164], ["N", 0.8333, 0.5, 0.1164], ["N", 0.0, 0.8333, 0.1164], ["N", 1.0, 0.3333, 0.1164], ["Ga", 0.1667, 0.6667, 0.1555], ["Ga", 0.3333, 1.0, 0.1555], ["Ga", 0.1667, 0.1667, 0.1555], ["Ga", 0.3333, 0.5, 0.1555], ["Ga", 0.5, 0.8333, 0.1555], ["Ga", 0.5, 0.3333, 0.1555], ["Ga", 0.6667, 0.6667, 0.1555], ["Ga", 0.8333, 1.0, 0.1555], ["Ga", 0.6667, 0.1667, 0.1555], ["Ga", 0.8333, 0.5, 0.1555], ["Ga", 0.0, 0.8333, 0.1555], ["Ga", 1.0, 0.3333, 0.1555], ["N", 0.0, 0.5, 0.1683], ["N", 0.1667, 0.8333, 0.1683], ["N", 0.0, 0.0, 0.1683], ["N", 0.1667, 0.3333, 0.1683], ["N", 0.3333, 0.6667, 0.1683], ["N", 0.3333, 0.1667, 0.1683], ["N", 0.5, 0.5, 0.1683], ["N", 0.6667, 0.8333, 0.1683], ["N", 0.5, 0.0, 0.1683], ["N", 0.6667, 0.3333, 0.1683], ["N", 0.8333, 0.6667, 0.1683], ["N", 0.8333, 0.1667, 0.1683], ["Ga", 0.0, 0.5, 0.2073], ["Ga", 0.1667, 0.8333, 0.2073], ["Ga", 0.0, 0.0, 0.2073], ["Ga", 0.1667, 0.3333, 0.2073], ["Ga", 0.3333, 0.6667, 0.2073], ["Ga", 0.3333, 0.1667, 0.2073], ["Ga", 0.5, 0.5, 0.2073], ["Ga", 0.6667, 0.8333, 0.2073], ["Ga", 0.5, 0.0, 0.2073], ["Ga", 0.6667, 0.3333, 0.2073], ["Ga", 0.8333, 0.6667, 0.2073], ["Ga", 0.8333, 0.1667, 0.2073], ["N", 0.1667, 0.6667, 0.2201], ["N", 0.3333, 1.0, 0.2201], ["N", 0.1667, 0.1667, 0.2201], ["N", 0.3333, 0.5, 0.2201], ["N", 0.5, 0.8333, 0.2201], ["N", 0.5, 0.3333, 0.2201], ["N", 0.6667, 0.6667, 0.2201], ["N", 0.8333, 1.0, 0.2201], ["N", 0.6667, 0.1667, 0.2201], ["N", 0.8333, 0.5, 0.2201], ["N", 0.0, 0.8333, 0.2201], ["N", 1.0, 0.3333, 0.2201], ["H", 0.3333, 1.0, 0.2405], ["H", 0.1667, 0.1667, 0.2405], ["H", 0.3333, 0.5, 0.2405], ["H", 0.5, 0.8333, 0.2405], ["H", 0.6667, 0.6667, 0.2405], ["H", 0.6667, 0.1667, 0.2405], ["H", 0.8333, 0.5, 0.2405], ["H", 0.0, 0.8333, 0.2405], ["H", 1.0, 0.3333, 0.2405], ["O", 0.5798, 0.7579, 0.8287], ["B", 0.498, 0.9573, 0.8399], ["B", 0.8202, 0.1094, 0.7458], ["O", 0.9394, 0.3657, 0.9241], ["B", 0.5774, 0.6857, 0.7734], ["B", 0.6736, 0.1164, 0.8774], ["B", 0.2688, 0.8436, 0.8622], ["O", 0.5379, 0.2622, 0.8157], ["O", 0.3461, 0.1897, 0.5957], ["O", 0.9825, 0.099, 0.6474], ["B", 0.0596, 0.7727, 0.7633], ["O", 0.3612, 0.9178, 0.7596], ["O", 0.5687, 0.3446, 0.8592], ["O", 0.6694, 0.8854, 0.5948], ["Zn", 0.039, 0.1719, 0.6109], ["B", 0.6742, 0.4766, 0.8502], ["O", 0.3266, 0.0214, 0.6274], ["O", 0.0713, 0.5379, 0.6851], ["O", 0.6321, 0.8016, 0.9659], ["O", 0.4689, 0.2905, 0.925], ["B", 0.845, 0.0859, 0.6535], ["O", 0.7615, 0.5842, 0.9646], ["B", 0.4333, 0.4252, 0.6519], ["O", 0.8327, 0.4345, 0.7966], ["B", 0.4753, 0.2577, 0.9499], ["B", 0.3993, 0.155, 0.6171], ["Zn", 0.8209, 0.4566, 0.7137], ["B", 0.0131, 0.0399, 0.939], ["O", 0.8469, 0.1328, 0.5968], ["O", 0.3942, 0.3602, 0.6765], ["O", 0.974, 0.8065, 0.697], ["O", 0.7579, 0.5088, 0.9015], ["O", 0.1025, 0.0062, 0.671], ["O", 0.3975, 0.1378, 0.7024], ["Zn", 0.4757, 0.5488, 0.8208], ["O", 0.5786, 0.814, 0.7822], ["Zn", 0.7225, 0.5302, 0.658], ["O", 0.2212, 0.9064, 0.694], ["O", 0.7288, 0.5231, 0.7665], ["O", 0.8657, 0.5354, 0.6773], ["O", 0.2495, 0.7407, 0.8793], ["O", 0.4955, 0.769, 0.6919], ["B", 0.2675, 0.7763, 0.9522], ["O", 0.8336, 0.1526, 0.6738], ["B", 0.1586, 0.4913, 0.6936], ["O", 0.2944, 0.8065, 0.9248], ["Zn", 0.737, 0.7685, 0.8462], ["O", 0.1156, 0.388, 0.7117], ["B", 0.8619, 0.1601, 0.8461], ["O", 0.9474, 0.1851, 0.7331], ["O", 0.8427, 0.2486, 0.8301], ["B", 0.8464, 0.5405, 0.7806], ["O", 0.7422, 0.0017, 0.6359], ["O", 0.8496, 0.2324, 0.9626], ["B", 0.4609, 0.4283, 0.6992], ["O", 0.9975, 0.9855, 0.595], ["O", 0.1969, 0.3174, 0.9645], ["Zn", 0.5812, 0.9925, 0.7635], ["B", 0.6254, 0.9037, 0.9529], ["B", 0.4821, 0.2411, 0.8405], ["O", 0.6921, 0.9509, 0.9282], ["O", 0.5828, 0.2541, 0.9633], ["O", 0.644, 0.5664, 0.8391], ["O", 0.1892, 0.3374, 0.5956], ["O", 0.9672, 0.6613, 0.7804], ["O", 0.6727, 0.7019, 0.7537], ["B", 0.98, 0.5338, 0.6669], ["Zn", 0.7905, 0.243, 0.7914], ["O", 0.3474, 0.7654, 0.7253], ["O", 0.5948, 0.1645, 0.7789], ["B", 0.2115, 0.5005, 0.837], ["O", 0.9477, 0.8695, 0.6364], ["O", 0.5764, 0.99, 0.963], ["B", 0.9428, 0.3644, 0.9518], ["O", 0.867, 0.7304, 0.5972], ["Zn", 0.7585, 0.6431, 0.9308], ["B", 0.7485, 0.0027, 0.6086], ["B", 0.3219, 0.9374, 0.6062], ["O", 0.1396, 0.7239, 0.7466], ["B", 0.9934, 0.0223, 0.8486], ["B", 0.5236, 0.2565, 0.707], ["B", 0.5756, 0.8406, 0.8094], ["O", 0.7309, 0.769, 0.9109], ["O", 0.5263, 0.2482, 0.6288], ["O", 0.3476, 0.2177, 0.9648], ["B", 0.0099, 0.9882, 0.6517], ["O", 0.4894, 0.5645, 0.784], ["O", 0.803, 0.1012, 0.7726], ["B", 0.2296, 0.2275, 0.9534], ["Zn", 0.9242, 0.4529, 0.83], ["B", 0.4986, 0.1713, 0.7938], ["B", 0.2339, 0.7084, 0.9059], ["B", 0.3591, 0.0048, 0.6965], ["B", 0.2879, 0.9647, 0.7767], ["O", 0.1564, 0.5692, 0.9137], ["B", 0.3253, 0.4077, 0.6076], ["O", 0.6407, 0.3913, 0.5906], ["O", 0.4393, 0.5007, 0.5943], ["O", 0.306, 0.4698, 0.8401], ["O", 0.3587, 0.0876, 0.7901], ["O", 0.4881, 0.5606, 0.7048], ["B", 0.9046, 0.4695, 0.6205], ["O", 0.9234, 0.9993, 0.9179], ["O", 0.1374, 0.087, 0.8504], ["Zn", 0.5945, 0.314, 0.8989], ["O", 0.1893, 0.8261, 0.9636], ["O", 0.0037, 0.5306, 0.6401], ["O", 0.6502, 0.2709, 0.703], ["O", 0.3585, 0.868, 0.8409], ["O", 0.3662, 0.1335, 0.8499], ["B", 0.7287, 0.6181, 0.7492], ["O", 0.8121, 0.509, 0.8555], ["O", 0.9664, 0.9852, 0.9636], ["O", 0.9149, 0.8867, 0.854], ["B", 0.2274, 0.0406, 0.8543], ["O", 0.566, 0.5245, 0.6465], ["O", 0.6556, 0.176, 0.9001], ["B", 0.2759, 0.7987, 0.7437], ["O", 0.2915, 0.5556, 0.6833], ["O", 0.0156, 0.4826, 0.9654], ["O", 0.7656, 0.4112, 0.6297], ["O", 0.9389, 0.4556, 0.5956], ["Zn", 0.6932, 0.1218, 0.698], ["O", 0.5672, 0.9569, 0.8166], ["O", 0.9456, 0.1086, 0.839], ["O", 0.9631, 0.5021, 0.8859], ["O", 0.1531, 0.1349, 0.9343], ["B", 0.9882, 0.3198, 0.7254], ["O", 0.56, 0.0477, 0.8607], ["B", 0.021, 0.4792, 0.9085], ["B", 0.9356, 0.8574, 0.6088], ["O", 0.3231, 0.3792, 0.6341], ["B", 0.846, 0.51, 0.8829], ["O", 0.7978, 0.1252, 0.8712], ["O", 0.6967, 0.0366, 0.731], ["O", 0.1966, 0.8388, 0.5961], ["O", 0.9936, 0.8245, 0.7444], ["Zn", 0.6912, 0.1463, 0.9366], ["B", 0.1014, 0.9085, 0.6878], ["B", 0.4328, 0.8318, 0.7042], ["O", 0.1193, 0.533, 0.8334], ["O", 0.7982, 0.6317, 0.7242], ["O", 0.4501, 0.9716, 0.5955], ["O", 0.328, 0.7099, 0.9643], ["B", 0.9279, 0.7593, 0.7222], ["O", 0.1936, 0.9106, 0.8638], ["O", 0.4588, 0.9626, 0.6955], ["B", 0.6403, 0.3476, 0.6152], ["B", 0.7825, 0.9007, 0.9188], ["B", 0.4229, 0.6243, 0.6935], ["O", 0.9086, 0.3759, 0.7318], ["O", 0.1518, 0.8899, 0.7798], ["O", 0.5184, 0.3728, 0.7158]]}, "structure_after_r2scan": {"lattice_angstrom": [[9.567, 5.524, 0.0], [-9.567, 5.524, 0.0], [0.0, 0.0, 50.107]], "sites_fractional": [["Ga", 0.9916, 0.4962, 0.5621], ["Ga", 0.1683, 0.8344, 0.5603], ["Ga", 0.0005, 0.9959, 0.5585], ["Ga", 0.1679, 0.3336, 0.5591], ["Ga", 0.3325, 0.666, 0.5539], ["Ga", 0.3359, 0.1679, 0.5599], ["Ga", 0.4959, 0.4966, 0.561], ["Ga", 0.6683, 0.8377, 0.5607], ["Ga", 0.4921, 0.9947, 0.5604], ["Ga", 0.6641, 0.3372, 0.558], ["Ga", 0.8353, 0.6715, 0.5623], ["Ga", 0.8333, 0.1619, 0.5606], ["N", 0.1619, 0.662, 0.5481], ["N", 0.3316, 0.001, 0.5461], ["N", 0.1667, 0.166, 0.5473], ["N", 0.3304, 0.4992, 0.5458], ["N", 0.4998, 0.8326, 0.5466], ["N", 0.4963, 0.335, 0.5457], ["N", 0.6644, 0.6668, 0.5493], ["N", 0.8353, 0.9992, 0.5462], ["N", 0.6651, 0.1647, 0.549], ["N", 0.8344, 0.5057, 0.5471], ["N", 0.0023, 0.8316, 0.5466], ["N", 0.9981, 0.3325, 0.5485], ["Ga", 0.1641, 0.6659, 0.5082], ["Ga", 0.3329, 0.0006, 0.508], ["Ga", 0.167, 0.1661, 0.5083], ["Ga", 0.3333, 0.4987, 0.5072], ["Ga", 0.5017, 0.8348, 0.5075], ["Ga", 0.4989, 0.3335, 0.5077], ["Ga", 0.6668, 0.6665, 0.5094], ["Ga", 0.8338, 1.0, 0.5079], ["Ga", 0.6664, 0.1662, 0.5089], ["Ga", 0.8341, 0.5021, 0.5085], ["Ga", 0.0001, 0.8327, 0.5082], ["Ga", 0.9996, 0.3334, 0.5089], ["N", 0.0, 0.5, 0.4953], ["N", 0.1667, 0.8333, 0.4953], ["N", 0.0, 0.0, 0.4953], ["N", 0.1667, 0.3333, 0.4953], ["N", 0.3333, 0.6667, 0.4953], ["N", 0.3333, 0.1667, 0.4953], ["N", 0.5, 0.5, 0.4953], ["N", 0.6667, 0.8333, 0.4953], ["N", 0.5, 0.0, 0.4953], ["N", 0.6667, 0.3333, 0.4953], ["N", 0.8333, 0.6667, 0.4953], ["N", 0.8333, 0.1667, 0.4953], ["Ga", 0.0, 0.5, 0.4563], ["Ga", 0.1667, 0.8333, 0.4563], ["Ga", 0.0, 0.0, 0.4563], ["Ga", 0.1667, 0.3333, 0.4563], ["Ga", 0.3333, 0.6667, 0.4563], ["Ga", 0.3333, 0.1667, 0.4563], ["Ga", 0.5, 0.5, 0.4563], ["Ga", 0.6667, 0.8333, 0.4563], ["Ga", 0.5, 0.0, 0.4563], ["Ga", 0.6667, 0.3333, 0.4563], ["Ga", 0.8333, 0.6667, 0.4563], ["Ga", 0.8333, 0.1667, 0.4563], ["N", 0.1667, 0.6667, 0.4435], ["N", 0.3333, 1.0, 0.4435], ["N", 0.1667, 0.1667, 0.4435], ["N", 0.3333, 0.5, 0.4435], ["N", 0.5, 0.8333, 0.4435], ["N", 0.5, 0.3333, 0.4435], ["N", 0.6667, 0.6667, 0.4435], ["N", 0.8333, 1.0, 0.4435], ["N", 0.6667, 0.1667, 0.4435], ["N", 0.8333, 0.5, 0.4435], ["N", 0.0, 0.8333, 0.4435], ["N", 1.0, 0.3333, 0.4435], ["Ga", 0.1667, 0.6667, 0.4045], ["Ga", 0.3333, 1.0, 0.4045], ["Ga", 0.1667, 0.1667, 0.4045], ["Ga", 0.3333, 0.5, 0.4045], ["Ga", 0.5, 0.8333, 0.4045], ["Ga", 0.5, 0.3333, 0.4045], ["Ga", 0.6667, 0.6667, 0.4045], ["Ga", 0.8333, 1.0, 0.4045], ["Ga", 0.6667, 0.1667, 0.4045], ["Ga", 0.8333, 0.5, 0.4045], ["Ga", 0.0, 0.8333, 0.4045], ["Ga", 1.0, 0.3333, 0.4045], ["N", 0.0, 0.5, 0.3917], ["N", 0.1667, 0.8333, 0.3917], ["N", 0.0, 0.0, 0.3917], ["N", 0.1667, 0.3333, 0.3917], ["N", 0.3333, 0.6667, 0.3917], ["N", 0.3333, 0.1667, 0.3917], ["N", 0.5, 0.5, 0.3917], ["N", 0.6667, 0.8333, 0.3917], ["N", 0.5, 0.0, 0.3917], ["N", 0.6667, 0.3333, 0.3917], ["N", 0.8333, 0.6667, 0.3917], ["N", 0.8333, 0.1667, 0.3917], ["Ga", 0.0, 0.5, 0.3526], ["Ga", 0.1667, 0.8333, 0.3526], ["Ga", 0.0, 0.0, 0.3526], ["Ga", 0.1667, 0.3333, 0.3526], ["Ga", 0.3333, 0.6667, 0.3526], ["Ga", 0.3333, 0.1667, 0.3526], ["Ga", 0.5, 0.5, 0.3526], ["Ga", 0.6667, 0.8333, 0.3526], ["Ga", 0.5, 0.0, 0.3526], ["Ga", 0.6667, 0.3333, 0.3526], ["Ga", 0.8333, 0.6667, 0.3526], ["Ga", 0.8333, 0.1667, 0.3526], ["N", 0.1667, 0.6667, 0.3398], ["N", 0.3333, 1.0, 0.3398], ["N", 0.1667, 0.1667, 0.3398], ["N", 0.3333, 0.5, 0.3398], ["N", 0.5, 0.8333, 0.3398], ["N", 0.5, 0.3333, 0.3398], ["N", 0.6667, 0.6667, 0.3398], ["N", 0.8333, 1.0, 0.3398], ["N", 0.6667, 0.1667, 0.3398], ["N", 0.8333, 0.5, 0.3398], ["N", 0.0, 0.8333, 0.3398], ["N", 1.0, 0.3333, 0.3398], ["H", 0.3333, 1.0, 0.3195], ["H", 0.1667, 0.1667, 0.3195], ["H", 0.3333, 0.5, 0.3195], ["H", 0.5, 0.8333, 0.3195], ["H", 0.6667, 0.6667, 0.3195], ["H", 0.6667, 0.1667, 0.3195], ["H", 0.8333, 0.5, 0.3195], ["H", 0.0, 0.8333, 0.3195], ["H", 1.0, 0.3333, 0.3195], ["Ga", 0.0025, 0.4977, 0.0008], ["Ga", 0.1669, 0.8288, 0.9995], ["Ga", 0.9957, 0.9949, 0.9998], ["Ga", 0.1751, 0.3334, 1.0], ["Ga", 0.3345, 0.6724, 0.999], ["Ga", 0.336, 0.1677, 0.002], ["Ga", 0.5225, 0.5118, 0.0], ["Ga", 0.6636, 0.8318, 0.0033], ["Ga", 0.5113, 0.9997, 0.9983], ["Ga", 0.6586, 0.3301, 0.9981], ["Ga", 0.8175, 0.6536, 0.0001], ["Ga", 0.8392, 0.1743, 0.9995], ["N", 0.1654, 0.6637, 0.0136], ["N", 0.3399, 0.0007, 0.011], ["N", 0.1657, 0.1606, 0.013], ["N", 0.3444, 0.5056, 0.0101], ["N", 0.4976, 0.8344, 0.0143], ["N", 0.4997, 0.3359, 0.0136], ["N", 0.6716, 0.6745, 0.0164], ["N", 0.8331, 0.0043, 0.0123], ["N", 0.6707, 0.1697, 0.012], ["N", 0.8308, 0.4928, 0.0118], ["N", 0.9949, 0.8248, 0.011], ["N", 0.0086, 0.333, 0.0131], ["Ga", 0.1666, 0.6662, 0.0519], ["Ga", 0.335, 0.9996, 0.051], ["Ga", 0.166, 0.1657, 0.0519], ["Ga", 0.3357, 0.5018, 0.0506], ["Ga", 0.4988, 0.8336, 0.0523], ["Ga", 0.5006, 0.3343, 0.0521], ["Ga", 0.6672, 0.6675, 0.0537], ["Ga", 0.8335, 0.0013, 0.0515], ["Ga", 0.6669, 0.167, 0.0511], ["Ga", 0.8327, 0.4987, 0.0513], ["Ga", 0.9989, 0.8315, 0.0509], ["Ga", 0.001, 0.333, 0.0518], ["N", 0.0, 0.5, 0.0646], ["N", 0.1667, 0.8333, 0.0646], ["N", 0.0, 0.0, 0.0646], ["N", 0.1667, 0.3333, 0.0646], ["N", 0.3333, 0.6667, 0.0646], ["N", 0.3333, 0.1667, 0.0646], ["N", 0.5, 0.5, 0.0646], ["N", 0.6667, 0.8333, 0.0646], ["N", 0.5, 0.0, 0.0646], ["N", 0.6667, 0.3333, 0.0646], ["N", 0.8333, 0.6667, 0.0646], ["N", 0.8333, 0.1667, 0.0646], ["Ga", 0.0, 0.5, 0.1037], ["Ga", 0.1667, 0.8333, 0.1037], ["Ga", 0.0, 0.0, 0.1037], ["Ga", 0.1667, 0.3333, 0.1037], ["Ga", 0.3333, 0.6667, 0.1037], ["Ga", 0.3333, 0.1667, 0.1037], ["Ga", 0.5, 0.5, 0.1037], ["Ga", 0.6667, 0.8333, 0.1037], ["Ga", 0.5, 0.0, 0.1037], ["Ga", 0.6667, 0.3333, 0.1037], ["Ga", 0.8333, 0.6667, 0.1037], ["Ga", 0.8333, 0.1667, 0.1037], ["N", 0.1667, 0.6667, 0.1164], ["N", 0.3333, 1.0, 0.1164], ["N", 0.1667, 0.1667, 0.1164], ["N", 0.3333, 0.5, 0.1164], ["N", 0.5, 0.8333, 0.1164], ["N", 0.5, 0.3333, 0.1164], ["N", 0.6667, 0.6667, 0.1164], ["N", 0.8333, 1.0, 0.1164], ["N", 0.6667, 0.1667, 0.1164], ["N", 0.8333, 0.5, 0.1164], ["N", 0.0, 0.8333, 0.1164], ["N", 1.0, 0.3333, 0.1164], ["Ga", 0.1667, 0.6667, 0.1555], ["Ga", 0.3333, 1.0, 0.1555], ["Ga", 0.1667, 0.1667, 0.1555], ["Ga", 0.3333, 0.5, 0.1555], ["Ga", 0.5, 0.8333, 0.1555], ["Ga", 0.5, 0.3333, 0.1555], ["Ga", 0.6667, 0.6667, 0.1555], ["Ga", 0.8333, 1.0, 0.1555], ["Ga", 0.6667, 0.1667, 0.1555], ["Ga", 0.8333, 0.5, 0.1555], ["Ga", 0.0, 0.8333, 0.1555], ["Ga", 1.0, 0.3333, 0.1555], ["N", 0.0, 0.5, 0.1683], ["N", 0.1667, 0.8333, 0.1683], ["N", 0.0, 0.0, 0.1683], ["N", 0.1667, 0.3333, 0.1683], ["N", 0.3333, 0.6667, 0.1683], ["N", 0.3333, 0.1667, 0.1683], ["N", 0.5, 0.5, 0.1683], ["N", 0.6667, 0.8333, 0.1683], ["N", 0.5, 0.0, 0.1683], ["N", 0.6667, 0.3333, 0.1683], ["N", 0.8333, 0.6667, 0.1683], ["N", 0.8333, 0.1667, 0.1683], ["Ga", 0.0, 0.5, 0.2073], ["Ga", 0.1667, 0.8333, 0.2073], ["Ga", 0.0, 0.0, 0.2073], ["Ga", 0.1667, 0.3333, 0.2073], ["Ga", 0.3333, 0.6667, 0.2073], ["Ga", 0.3333, 0.1667, 0.2073], ["Ga", 0.5, 0.5, 0.2073], ["Ga", 0.6667, 0.8333, 0.2073], ["Ga", 0.5, 0.0, 0.2073], ["Ga", 0.6667, 0.3333, 0.2073], ["Ga", 0.8333, 0.6667, 0.2073], ["Ga", 0.8333, 0.1667, 0.2073], ["N", 0.1667, 0.6667, 0.2201], ["N", 0.3333, 1.0, 0.2201], ["N", 0.1667, 0.1667, 0.2201], ["N", 0.3333, 0.5, 0.2201], ["N", 0.5, 0.8333, 0.2201], ["N", 0.5, 0.3333, 0.2201], ["N", 0.6667, 0.6667, 0.2201], ["N", 0.8333, 1.0, 0.2201], ["N", 0.6667, 0.1667, 0.2201], ["N", 0.8333, 0.5, 0.2201], ["N", 0.0, 0.8333, 0.2201], ["N", 1.0, 0.3333, 0.2201], ["H", 0.3333, 1.0, 0.2405], ["H", 0.1667, 0.1667, 0.2405], ["H", 0.3333, 0.5, 0.2405], ["H", 0.5, 0.8333, 0.2405], ["H", 0.6667, 0.6667, 0.2405], ["H", 0.6667, 0.1667, 0.2405], ["H", 0.8333, 0.5, 0.2405], ["H", 0.0, 0.8333, 0.2405], ["H", 1.0, 0.3333, 0.2405], ["O", 0.5782, 0.7731, 0.8344], ["B", 0.4738, 0.9535, 0.8403], ["B", 0.8019, 0.1388, 0.7578], ["O", 0.9722, 0.3534, 0.9242], ["B", 0.5792, 0.6839, 0.7794], ["B", 0.6508, 0.0922, 0.8787], ["B", 0.2583, 0.8605, 0.8643], ["O", 0.5166, 0.321, 0.8271], ["O", 0.3592, 0.189, 0.5958], ["O", 0.9674, 0.0824, 0.649], ["B", 0.0524, 0.8138, 0.7748], ["O", 0.3534, 0.9647, 0.7731], ["O", 0.5856, 0.3912, 0.8706], ["O", 0.6706, 0.8871, 0.5954], ["Zn", 0.0326, 0.1662, 0.6132], ["B", 0.6943, 0.5219, 0.8612], ["O", 0.3321, 0.0193, 0.6278], ["O", 0.0473, 0.4863, 0.6883], ["O", 0.6186, 0.7823, 0.9683], ["O", 0.5026, 0.351, 0.9301], ["B", 0.8272, 0.0634, 0.6568], ["O", 0.6711, 0.5431, 0.9734], ["B", 0.4273, 0.4239, 0.6535], ["O", 0.8603, 0.4806, 0.8108], ["B", 0.478, 0.2735, 0.9523], ["B", 0.4095, 0.152, 0.6173], ["Zn", 0.8245, 0.4663, 0.7184], ["B", 0.0039, 0.0175, 0.9392], ["O", 0.8466, 0.1344, 0.5974], ["O", 0.3784, 0.393, 0.6793], ["O", 0.9751, 0.8177, 0.7058], ["O", 0.781, 0.4834, 0.9145], ["O", 0.089, 0.9951, 0.6743], ["O", 0.4125, 0.1642, 0.7011], ["Zn", 0.4948, 0.5558, 0.827], ["O", 0.5837, 0.8113, 0.787], ["Zn", 0.7199, 0.5119, 0.6615], ["O", 0.222, 0.9315, 0.7028], ["O", 0.7472, 0.5376, 0.7769], ["O", 0.8734, 0.5404, 0.6809], ["O", 0.2344, 0.7482, 0.8794], ["O", 0.4949, 0.7855, 0.7099], ["B", 0.2674, 0.7789, 0.9521], ["O", 0.809, 0.0969, 0.6806], ["B", 0.1501, 0.4931, 0.7045], ["O", 0.2931, 0.8104, 0.9246], ["Zn", 0.7524, 0.8079, 0.8484], ["O", 0.1157, 0.4085, 0.7259], ["B", 0.8599, 0.1749, 0.8539], ["O", 0.9306, 0.2074, 0.7455], ["O", 0.8306, 0.2701, 0.8427], ["B", 0.8625, 0.5782, 0.7935], ["O", 0.7325, 0.0081, 0.6364], ["O", 0.8562, 0.2228, 0.9619], ["B", 0.4684, 0.4528, 0.7001], ["O", 0.9985, 0.985, 0.5959], ["O", 0.1798, 0.3038, 0.9638], ["Zn", 0.5661, 0.0424, 0.7764], ["B", 0.6174, 0.8846, 0.9543], ["B", 0.485, 0.2919, 0.8532], ["O", 0.6861, 0.9229, 0.9295], ["O", 0.5693, 0.2447, 0.9652], ["O", 0.6673, 0.6049, 0.8467], ["O", 0.1863, 0.3264, 0.5964], ["O", 0.967, 0.7109, 0.7943], ["O", 0.6746, 0.6971, 0.76], ["B", 0.9777, 0.5206, 0.6705], ["Zn", 0.7827, 0.2855, 0.8037], ["O", 0.3507, 0.8057, 0.7415], ["O", 0.5846, 0.2142, 0.7936], ["B", 0.2325, 0.4777, 0.845], ["O", 0.9547, 0.865, 0.637], ["O", 0.5809, 0.9822, 0.9633], ["B", 0.9514, 0.3551, 0.9514], ["O", 0.8676, 0.73, 0.5974], ["Zn", 0.6788, 0.5667, 0.9351], ["B", 0.7456, 0.0055, 0.6092], ["B", 0.3179, 0.9324, 0.6064], ["O", 0.1378, 0.7633, 0.7605], ["B", 0.0143, 0.0684, 0.8543], ["B", 0.5455, 0.276, 0.7043], ["B", 0.569, 0.8409, 0.8128], ["O", 0.7144, 0.7275, 0.916], ["O", 0.538, 0.2411, 0.6289], ["O", 0.3404, 0.2159, 0.9637], ["B", 0.0031, 0.9773, 0.6538], ["O", 0.4903, 0.5626, 0.7903], ["O", 0.7822, 0.1376, 0.7847], ["B", 0.2169, 0.2175, 0.9528], ["Zn", 0.956, 0.4754, 0.8426], ["B", 0.4838, 0.2216, 0.8067], ["B", 0.2348, 0.7134, 0.9055], ["B", 0.3617, 0.0248, 0.7027], ["B", 0.2758, 0.0119, 0.7887], ["O", 0.1741, 0.5728, 0.9128], ["B", 0.3227, 0.3978, 0.6084], ["O", 0.6541, 0.39, 0.5913], ["O", 0.4361, 0.4918, 0.595], ["O", 0.3327, 0.4555, 0.8488], ["O", 0.3449, 0.1302, 0.8037], ["O", 0.4839, 0.5687, 0.7124], ["B", 0.9159, 0.4763, 0.6228], ["O", 0.912, 0.9605, 0.9186], ["O", 0.1575, 0.128, 0.8582], ["Zn", 0.6007, 0.3032, 0.9049], ["O", 0.1885, 0.8273, 0.9637], ["O", 0.0081, 0.528, 0.6437], ["O", 0.666, 0.2743, 0.7051], ["O", 0.3328, 0.8787, 0.8407], ["O", 0.3857, 0.1763, 0.8652], ["B", 0.7404, 0.6222, 0.7579], ["O", 0.8275, 0.5555, 0.8683], ["O", 0.9592, 0.9721, 0.9643], ["O", 0.9301, 0.9313, 0.8554], ["B", 0.2436, 0.0788, 0.8635], ["O", 0.5642, 0.4998, 0.6476], ["O", 0.6444, 0.1566, 0.902], ["B", 0.2739, 0.8406, 0.758], ["O", 0.2849, 0.5888, 0.6983], ["O", 0.0044, 0.4757, 0.9647], ["O", 0.7744, 0.4139, 0.6312], ["O", 0.9576, 0.4735, 0.5978], ["Zn", 0.6924, 0.1109, 0.7057], ["O", 0.5415, 0.9505, 0.817], ["O", 0.977, 0.169, 0.8484], ["O", 0.967, 0.4885, 0.8882], ["O", 0.1419, 0.1196, 0.9342], ["B", 0.9842, 0.345, 0.7382], ["O", 0.5366, 0.0338, 0.8624], ["B", 0.0414, 0.4717, 0.909], ["B", 0.9392, 0.8557, 0.6094], ["O", 0.3197, 0.3701, 0.6349], ["B", 0.8565, 0.5111, 0.8921], ["O", 0.7671, 0.0834, 0.873], ["O", 0.6793, 0.0672, 0.7432], ["O", 0.1891, 0.8414, 0.5964], ["O", 0.9809, 0.8456, 0.7534], ["Zn", 0.7112, 0.121, 0.9349], ["B", 0.0969, 0.9171, 0.6947], ["B", 0.4298, 0.8535, 0.7193], ["O", 0.1412, 0.5108, 0.8411], ["O", 0.8119, 0.6353, 0.7332], ["O", 0.4419, 0.9565, 0.595], ["O", 0.3274, 0.7119, 0.964], ["B", 0.9294, 0.7717, 0.7312], ["O", 0.2039, 0.9432, 0.87], ["O", 0.4534, 0.9742, 0.706], ["B", 0.6509, 0.3463, 0.6161], ["B", 0.7715, 0.862, 0.9214], ["B", 0.4181, 0.6427, 0.7073], ["O", 0.9122, 0.4111, 0.7429], ["O", 0.1388, 0.9426, 0.789], ["O", 0.5584, 0.4068, 0.7076]]}, "definitions": "The barrier for holes is the channel's valence edge less the insulator's, and that for electrons is the insulator's conduction edge less the channel's. By our own rule, the glass's valence edge passes over one filled level for every 20 anions, which in oxides usually puts it 0.2 to 0.7 eV under the highest, and with nitrogen can put it further. Its conduction edge passes over up to as many empty levels that are spread over fewer than ten atoms.", "run_times": ["r²SCAN and HSE06 on the channel's crystal (4 atoms): 11 s on 16 vCPUs (Intel Xeon).", "melt, quench and vibrations of the glass with PET-MAD, 6 runs (132 atoms): 1,327 to 2,971 s each on 4 vCPUs (AMD EPYC, Intel Xeon).", "r²SCAN relaxation of the glass in the DFT code, 6 runs (132 atoms): 280 to 885 s each on 16 vCPUs (Intel Xeon).", "levels of the glass in the DFT code, once with HSE06 and twice with dielectric-dependent PBE0, 6 runs (132 atoms): 388 to 626 s each on 16 vCPUs (Intel Xeon).", "melt and quench of the insulator on the channel with PET-MAD, 10 runs (321 atoms): 849 to 1,729 s each on 16 vCPUs (AMD EPYC, Intel Xeon).", "r²SCAN relaxation of the stack in the DFT code, 10 runs (411 atoms): 554 to 1,565 s each on 16 vCPUs (Intel Xeon)."]}